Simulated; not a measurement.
{"series": "The Σ55 (9-52)[11-2] symmetric tilt boundary in fcc crystals", "what_changes": "the crystal", "about": "These values are gathered from the members' own records, and the series may have further members that aren't given here. A pair of members is compared in the methods that have both. The methods disagree on it if two put it in opposite orders, each by more than any stated margin, and it's otherwise too close to tell if one is within that margin. Signs are counted likewise. A percentage is null where the mean size is within the margin. Agreement between methods doesn't show that they're right.", "quantities": [{"quantity": "the boundary's energy, in J/m²", "methods_and_checks": ["DFT at 0 K in the DFT code, on the lowest form that a search with potentials found, but for any that was set aside. r²SCAN relaxed it, and PBEsol and RPBE are single points, scaled to their own bulk volumes. The parted faces keep the boundary's repeat, with no larger reconstruction, and may keep part of the boundary. This sort missed its lab check, of clean boundaries in metals. The median of three of our higher-energy boundaries stood for a polycrystal. The energies were measured hot, and ours are at 0 K. Works of separation are unchecked."], "members": [{"member": "Al", "r²SCAN": 0.653, "PBEsol": 0.541, "RPBE": 0.48}, {"member": "Cu", "note": "The grains are distorted even in their middles (an atom's neighbours lie up to 0.14 Å from their places), so the two boundaries interact. ", "r²SCAN": 0.872, "PBEsol": 0.908, "RPBE": 0.704}, {"member": "Ir", "r²SCAN": 1.882, "PBEsol": 2.053, "RPBE": 1.716}], "agreement": {"margin": 0.02, "all methods": {"on_each_member's_sign": {"agree": 3, "disagree": 0}, "on_each_pair's_order": {"agree": 3, "disagree": 0}}, "PBEsol against r²SCAN": {"on_each_member's_sign": {"agree": 3, "disagree": 0}, "on_each_pair's_order": {"agree": 3, "disagree": 0}, "mean_difference": 0.0317, "mean_absolute_difference_as_percent_of_the_mean_size": 9.4, "mean_absolute_difference_in_changes_between_members_as_percent_of_their_mean_size": 23.0}, "RPBE against r²SCAN": {"on_each_member's_sign": {"agree": 3, "disagree": 0}, "on_each_pair's_order": {"agree": 3, "disagree": 0}, "mean_difference": -0.169, "mean_absolute_difference_as_percent_of_the_mean_size": 14.9, "mean_absolute_difference_in_changes_between_members_as_percent_of_their_mean_size": 0.6}}}, {"quantity": "the work of separation, in J/m²", "methods_and_checks": ["DFT at 0 K in the DFT code, on the lowest form that a search with potentials found, but for any that was set aside. r²SCAN relaxed it, and PBEsol and RPBE are single points, scaled to their own bulk volumes. The parted faces keep the boundary's repeat, with no larger reconstruction, and may keep part of the boundary. This sort missed its lab check, of clean boundaries in metals. The median of three of our higher-energy boundaries stood for a polycrystal. The energies were measured hot, and ours are at 0 K. Works of separation are unchecked."], "members": [{"member": "Al", "r²SCAN": 1.62, "PBEsol": 1.8, "RPBE": 1.35}, {"member": "Cu", "note": "The grains are distorted even in their middles (an atom's neighbours lie up to 0.14 Å from their places), so the two boundaries interact. ", "r²SCAN": 2.95, "PBEsol": 3.11, "RPBE": 2.07}, {"member": "Ir", "r²SCAN": 4.58, "PBEsol": 4.85, "RPBE": 3.71}], "agreement": {"margin": 0.04, "all methods": {"on_each_member's_sign": {"agree": 3, "disagree": 0}, "on_each_pair's_order": {"agree": 3, "disagree": 0}}, "PBEsol against r²SCAN": {"on_each_member's_sign": {"agree": 3, "disagree": 0}, "on_each_pair's_order": {"agree": 3, "disagree": 0}, "mean_difference": 0.203, "mean_absolute_difference_as_percent_of_the_mean_size": 6.7, "mean_absolute_difference_in_changes_between_members_as_percent_of_their_mean_size": 3.7}, "RPBE against r²SCAN": {"on_each_member's_sign": {"agree": 3, "disagree": 0}, "on_each_pair's_order": {"agree": 3, "disagree": 0}, "mean_difference": -0.673, "mean_absolute_difference_as_percent_of_the_mean_size": 22.1, "mean_absolute_difference_in_changes_between_members_as_percent_of_their_mean_size": 20.6}}}, {"quantity": "the excess volume, in Å³/Å²", "methods_and_checks": ["DFT at 0 K in the DFT code, on the lowest form that a search with potentials found, but for any that was set aside. r²SCAN relaxed it, and PBEsol and RPBE are single points, scaled to their own bulk volumes. The parted faces keep the boundary's repeat, with no larger reconstruction, and may keep part of the boundary. This sort missed its lab check, of clean boundaries in metals. The median of three of our higher-energy boundaries stood for a polycrystal. The energies were measured hot, and ours are at 0 K. Works of separation are unchecked."], "members": [{"member": "Al", "r²SCAN": 0.38}, {"member": "Cu", "note": "The grains are distorted even in their middles (an atom's neighbours lie up to 0.14 Å from their places), so the two boundaries interact. ", "r²SCAN": 0.29}, {"member": "Ir", "r²SCAN": 0.39}]}]}